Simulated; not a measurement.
{"formula": "BaSrSiSe4", "space_group": "P2_1/m", "property": "band gap", "method": {"name": "HSE06, without phonons or spin–orbit coupling, but for the values that name the coupling", "program": "dft", "known_error": "In our tests on 150 semiconductors to which it gave 1 to 4 eV, HSE06 missed the measured gap by 0.3 eV on average, and was up to about 1 eV too narrow in ionic ones."}, "notes": ["Coordinates of k are in the reciprocal axes of the conventional cell."], "structure": {"cell": {"a": 6.903, "b": 6.992, "c": 8.829, "beta": 108.43}, "sites": [["Ba", "2e", 0.2241, 0.25, 0.4274], ["Sr", "2e", 0.2742, 0.25, 0.9484], ["Si", "2e", 0.7114, 0.25, 0.8029], ["Se", "2e", 0.8896, 0.25, 0.0659], ["Se", "2e", 0.9048, 0.25, 0.6362], ["Se", "4f", 0.5025, 0.0041, 0.2525]], "relaxed_in": "r²SCAN+rVV10", "starting_structure": "a calculated one from the Alexandria database"}, "values": {"band_gap_eV": 3.16, "gap_type": "indirect", "valence_top_at": "Γ", "conduction_bottom_at": "zone-boundary point k = (0.5, 0, 0)", "least_direct_gap_eV": 3.33, "least_direct_gap_at": "zone-boundary point k = (0.5, 0, 0)", "band_gap_with_spin_orbit_eV": 3.12}, "ground_state": {"method": "r²SCAN+rVV10", "program": "dft", "energy_above_hull_meV_per_atom": 0, "band_gap_eV": 2.69, "magnetic_order": "none"}, "notes_on_the_results": {"notes": ["The gap with spin–orbit coupling is HSE06's, less the 0.04 eV that the coupling takes from the gap in r²SCAN on this structure."]}, "run_times": {"this_property": ["HSE06 single point with band energies (14 atoms, 24 k-points, bands at 3 k-points): 30 s on 16 vCPUs (AMD EPYC).", "r²SCAN single point, 2 runs (14 atoms): 11 s (24 k-points) and 23 s (96 k-points) on 4 vCPUs (AMD EPYC).", "r²SCAN single point with band energies, 2 runs (14 atoms, 24 k-points): 10 s (bands at 44 k-points) and 12 s (bands at 76 k-points) on 16 vCPUs (AMD EPYC).", "r²SCAN single point with band energies (14 atoms, 24 k-points, bands at 19 k-points): 18 s on 4 vCPUs (AMD EPYC).", "r²SCAN+SOC single point with band energies (14 atoms, 24 k-points, with a search for the band edges over many further k-points): 19 s on 16 vCPUs (AMD EPYC).", "Together these used 22 vCPU-minutes.", "Of these, the runs added for a study of the band edges with spin–orbit coupling (methods run: r²SCAN, r²SCAN+SOC) used 14 vCPU-minutes.", "A calculation may also rest on runs that weren't added for it."]}}